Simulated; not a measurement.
{"formula": "C6H8Cl2N4S2", "space_group": "P2_1/c", "property": "electric field gradients and quadrupole couplings", "method": {"name": "r²SCAN+rVV10", "program": "dft", "known_error": "In our tests on 74 crystals, 83 quadrupole couplings of various elements lay typically 10% from the measured ones, and within 25% four times in five, though small ones can be far off."}, "notes": ["The gradients are for atoms at rest. Vzz is the tensor's principal value of largest size. A coupling is the size of eQVzz/h, for the isotope's tabulated quadrupole moment Q (Stone, IAEA, INDC(NDS)-0833, 2021). A site's number counts its element's sites in the structure's order.", "Our tests had no ²H, and no ¹⁴N in a molecule. Where water or a CH₃, NH₃ or NH₄ group turns, a measured coupling is an average, and can be far smaller.", "The remaining notes are on the crystal's structure and ground state.", "In a crystal of molecules, the gap in r²SCAN+rVV10 was typically 35 to 45% narrower than by G₀W₀ in our tests."], "structure": {"cell": {"a": 4.739, "b": 9.107, "c": 11.778, "beta": 99.59}, "sites": [["C", "4e", 0.0285, 0.2062, 0.1048], ["C", "4e", 0.0424, 0.0753, 0.51], ["C", "4e", 0.2296, 0.1544, 0.4591], ["H", "4e", 0.0446, 0.0125, 0.1882], ["H", "4e", 0.1997, 0.6447, 0.2734], ["H", "4e", 0.2137, 0.6204, 0.8573], ["H", "4e", 0.3476, 0.1216, 0.3924], ["N", "4e", 0.0526, 0.6127, 0.3221], ["N", "4e", 0.0729, 0.6568, 0.9097], ["S", "4e", 0.2665, 0.1682, 0.0122], ["Cl", "4e", 0.4245, 0.6325, 0.7148]], "relaxed_in": "r²SCAN+rVV10", "starting_structure": "a measured one from the Crystallography Open Database"}, "values": {"sites": {"C1": {"Vzz_1e21_V_per_m2": 1.72, "asymmetry": 0.61}, "C2": {"Vzz_1e21_V_per_m2": -1.91, "asymmetry": 0.66}, "C3": {"Vzz_1e21_V_per_m2": -1.99, "asymmetry": 0.79}, "H1": {"Vzz_1e21_V_per_m2": 3.13, "asymmetry": 0.2, "isotope": "2H", "quadrupole_coupling_size_MHz": 0.216, "highest_NQR_line_MHz": 0.173}, "H2": {"Vzz_1e21_V_per_m2": 3.36, "asymmetry": 0.17, "isotope": "2H", "quadrupole_coupling_size_MHz": 0.232, "highest_NQR_line_MHz": 0.184}, "H3": {"Vzz_1e21_V_per_m2": 2.65, "asymmetry": 0.2, "isotope": "2H", "quadrupole_coupling_size_MHz": 0.183, "highest_NQR_line_MHz": 0.146}, "H4": {"Vzz_1e21_V_per_m2": 2.89, "asymmetry": 0.1, "isotope": "2H", "quadrupole_coupling_size_MHz": 0.2, "highest_NQR_line_MHz": 0.155}, "N1": {"Vzz_1e21_V_per_m2": -7.29, "asymmetry": 0.45, "isotope": "14N", "quadrupole_coupling_size_MHz": 3.6, "highest_NQR_line_MHz": 3.11}, "N2": {"Vzz_1e21_V_per_m2": -6.47, "asymmetry": 0.49, "isotope": "14N", "quadrupole_coupling_size_MHz": 3.2, "highest_NQR_line_MHz": 2.79}, "S": {"Vzz_1e21_V_per_m2": 19.3, "asymmetry": 0.78, "isotope": "33S", "quadrupole_coupling_size_MHz": 32.4, "highest_NQR_line_MHz": 17.7}, "Cl": {"Vzz_1e21_V_per_m2": 2.21, "asymmetry": 0.48, "Vzz_axis": "at 19° to the line to its nearest atom, an H", "isotope": "35Cl", "quadrupole_coupling_size_MHz": 4.36, "highest_NQR_line_MHz": 2.26}}}, "ground_state": {"method": "r²SCAN+rVV10", "program": "dft", "energy_above_hull_meV_per_atom": 169, "magnetic_order": "none"}, "notes_on_the_results": {"notes": ["By Löwdin's projections, Cl's p orbital along the axis of Vzz holds 1.87 electrons, and the two across it 1.92 each on average. These counts move charge from anions to cations, so they compare only between sites with like neighbours, and to about 0.03 electron. In our tests an imbalance of under 0.2 electron followed the gradient poorly.", "The remaining notes are on the crystal's structure and ground state.", "Its volume ends 5% smaller than in the measured structure from which it began. The calculation leaves out thermal and zero-point expansion."]}, "run_times": {"this_property": ["r²SCAN+rVV10 single point with electric field gradients (44 atoms, 84 k-points): 16 s on 16 vCPUs (AMD EPYC).", "r²SCAN+rVV10 single point (44 atoms, 84 k-points): 23 s on 16 vCPUs (AMD EPYC).", "Together these used 10 vCPU-minutes."]}}